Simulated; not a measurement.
{"formula": "MgAg", "space_group": "Pm-3m", "property": "the elastic constants, and the bulk, shear and Young's moduli", "method": {"name": "small strains, starting from the crystal as relaxed in LDA", "program": "our DFT code", "run_in": "LDA", "as_run": ["Our DFT code strained the relaxed crystal, in LDA."], "in_general": "The cell is strained slightly along each independent direction, its atoms are relaxed, and the elastic constants are read from the stresses, in the ground state's own method and magnetic order. The moduli are Hill's means for a dense polycrystal at 0 K. They say how a perfect crystal gives at first, and nothing of when it yields or breaks. Our DFT code, VASP or ABINIT gives the forces and stresses, and our own scripts fit the constants to them. Outside our DFT code they also relax the atoms, and they correct VASP's stress for its cutoff."}, "notes": ["Our DFT code strained the relaxed crystal, in LDA."], "caution": "Some of these results are doubtful; see the notes after them.", "values": {"bulk_modulus_in_GPa": 83, "shear_modulus_in_GPa": 34, "Young's_modulus_in_GPa": 90}, "structure": {"cell": {"a": 3.235}, "sites": [["Mg", "1a", 0, 0, 0], ["Ag", "1b", 0.5, 0.5, 0.5]], "relaxed_in": "LDA", "starting_structure": "a measured one from the Crystallography Open Database"}, "notes_on_the_results": {"notes": ["Elastic constants in GPa (atoms relaxed under strains of about 2%): C₁₁ = 101, C₁₂ = 73.3, C₄₄ = 60.6.", "A polycrystal, by Hill's mean: bulk modulus 82.6 GPa, shear modulus 34.0 GPa, Young's modulus 89.6 GPa, Poisson's ratio 0.32. The crystal is so anisotropic that the mean is only a rough guide, since Reuss's and Voigt's bounds put the shear modulus between 26.0 and 42.0 GPa."]}, "run_times": {"this_calculation": ["Our DFT code, LDA relaxation in a fixed cell for the elastic constants, 2 runs (2 atoms, 25×25×25 k-mesh, 1 step): 3 to 5 s each on 16 vCPUs (AMD EPYC)."]}}